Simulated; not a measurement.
{"formula": "Ti5IrPt4", "space_group": "P4/mmm", "property": "altermagnetism and spin splitting", "method": {"name": "r²SCAN", "program": "dft", "known_error": "Its classing of a given order agreed with a second analysis for all 137 antiferromagnets in our tests, so it is as sure as the calculated order and structure."}, "notes": ["In the calculated order, spins are parallel out to 2.83 Å, and opposed in all of the Ti3–Ti3 pairs at 3.58 Å and in all of the Ti1–Ti2 pairs at 3.85 Å. An element's sites are numbered as they come in the structure. The real crystal's pattern can be another.", "The values leave out spin–orbit coupling.", "The remaining notes are on the crystal's structure and ground state.", "r²SCAN can give a metal moments that are too large, or that the real one lacks, and can choose the wrong order."], "caution": "The crystal's structure or ground state is in some doubt; see the notes after the results.", "structure": {"cell": {"a": 2.835, "c": 19.022}, "sites": [["Ti", "1a", 0, 0, 0], ["Ti", "2g", 0, 0, 0.2026], ["Ti", "2g", 0, 0, 0.406], ["Ir", "1d", 0.5, 0.5, 0.5], ["Pt", "2h", 0.5, 0.5, 0.1017], ["Pt", "2h", 0.5, 0.5, 0.3039]], "relaxed_in": "r²SCAN", "starting_structure": "a calculated one from the Alexandria database"}, "values": {"is_altermagnet": false, "largest_spin_moment_within_a_sphere_μB": 0.62}, "ground_state": {"method": "r²SCAN", "program": "dft", "energy_above_hull_meV_per_atom": 23, "magnetic_order": "antiferromagnetic", "kind_of_order_is_decided_in_this_method": false}, "notes_on_the_results": {"notes": ["It isn't an altermagnet, since a translation takes one spin's atoms to the other's, which makes the two spins' bands the same at every k-point. None of the orders that were searched is one.", "The remaining notes are on the crystal's structure and ground state.", "The magnetic order is undecided, since the lowest states are too close to rank with confidence."]}}